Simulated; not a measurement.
{"material": "amorphous Al₂Zr₂O₇ on monolayer WS₂", "family": "amorphous insulators on monolayer channels", "design": {"channel": "WS2", "host": "Al", "guest": "Zr", "share": 0.5, "nitrogen": 0}, "what": "one cell of amorphous Al₂Zr₂O₇", "formula": "Al20Zr20O70", "method": "Quenched from the melt with the learned potential PET-MAD, which also gave the vibrations, and relaxed with its cell in r²SCAN (our DFT code). The gap with vibrations is from one snapshot, so its difference from the gap at rest is noisy. A gap is at Γ. It passes over one filled level for every 20 anions, and up to as many empty ones that are spread over fewer than ten atoms. The optical permittivity is from r²SCAN in VASP.", "check_against_measurements": {"summary": "This method failed its check, against 20 barriers for holes by photoemission on MoS₂ and WS₂ of one or more layers. A change of insulator was 1.31 eV off (root mean square), where 0.5 was allowed and predicting no change gives 1.28. The values were 1.0 eV off, and the worst, one each of TiO₂ and ZnO, 2.5 eV. Three changes of channel on silica were 0.95 eV off, against 0.57. Six conduction edges by internal photoemission were from 0.4 eV too low to 1.4 eV too high. These figures are from before hydrogen was tethered to the anions in the melt. The channel's gap, which the barrier for electrons subtracts, is unchecked, as are the density, the permittivity and the bonds.", "properties": {}}, "caveats": ["By our own rule, a cell is partly crystallised if its cations' strongest Bragg peak is over half a perfect crystal's. Glassy ones have 0.15 to 0.4 of it, and some lie between.", "The hybrid's gaps of these glasses can miss those of real films by about 2 eV either way. Silica's is 9.9 eV against a measured 8.9 (Afanas'ev and Stesmans, 2000)."], "quench_ps": 13.8, "partly_crystallised": false, "density_g_cm3": 4.313, "optical_permittivity_zz": 3.7, "gap_ev": {"r2scan": 4.565, "hse06": 5.698, "dielectric_dependent_pbe0": 6.671, "dielectric_dependent_pbe0_with_vibrations": 6.619}, "cations": {"Al": {"anions_around": 4.65, "median_bond_angstrom": 1.808}, "Zr": {"anions_around": 6.45, "median_bond_angstrom": 2.132}}, "largest_force_left_ev_angstrom": 0.034, "structure_from_learned_potential": {"lattice_angstrom": [[11.048, 0.0, 0.0], [0.0, 11.048, 0.0], [0.0, 0.0, 11.048]], "sites_fractional": [["O", 0.0372, 0.9808, 0.4561], ["Al", 0.2296, 0.0133, 0.7905], ["O", 0.8956, 0.8276, 0.2034], ["O", 0.5778, 0.6486, 0.2206], ["Al", 0.4268, 0.1301, 0.4276], ["O", 0.4657, 0.7258, 0.406], ["Al", 0.1117, 0.4295, 0.8151], ["O", 0.2008, 0.9892, 0.9446], ["O", 0.256, 0.3526, 0.4987], ["Zr", 0.4998, 0.4904, 0.6861], ["O", 0.1923, 0.743, 0.552], ["Zr", 0.765, 0.7214, 0.6723], ["O", 0.8638, 0.4203, 0.5394], ["Zr", 0.4006, 0.3207, 0.8933], ["O", 0.1658, 0.0556, 0.1917], ["O", 0.2176, 0.3698, 0.9158], ["O", 0.4407, 0.1971, 0.5705], ["Zr", 0.309, 0.9915, 0.0863], ["Al", 0.0256, 0.0797, 0.1157], ["O", 0.0802, 0.5369, 0.0982], ["O", 0.7491, 0.301, 0.3518], ["Al", 0.47, 0.2607, 0.1579], ["Al", 0.8389, 0.9832, 0.9246], ["O", 0.6926, 0.524, 0.3655], ["Zr", 0.8918, 0.9025, 0.3692], ["O", 0.9033, 0.9032, 0.8051], ["O", 0.2657, 0.1114, 0.4504], ["O", 0.4518, 0.5044, 0.8765], ["Al", 0.2352, 0.6899, 0.0995], ["Zr", 0.7573, 0.4355, 0.2086], ["O", 0.5845, 0.0797, 0.7076], ["O", 0.705, 0.8162, 0.3316], ["Zr", 0.7296, 0.7721, 0.1338], ["O", 0.953, 0.7155, 0.6506], ["O", 0.5858, 0.715, 0.0071], ["Zr", 0.2648, 0.7222, 0.7433], ["O", 0.3369, 0.9209, 0.7093], ["Zr", 0.0501, 0.8164, 0.9326], ["O", 0.7223, 0.2155, 0.5773], ["Zr", 0.1084, 0.1302, 0.3645], ["O", 0.3424, 0.3382, 0.0932], ["Al", 0.4785, 0.7486, 0.1268], ["Zr", 0.0069, 0.6624, 0.2346], ["O", 0.3344, 0.8227, 0.1327], ["O", 0.8109, 0.2655, 0.1476], ["O", 0.9933, 0.4288, 0.9182], ["O", 0.4464, 0.7341, 0.7899], ["Zr", 0.3098, 0.6565, 0.4213], ["Zr", 0.6028, 0.0573, 0.0402], ["O", 0.0954, 0.3373, 0.6826], ["O", 0.5318, 0.2277, 0.0023], ["O", 0.4282, 0.2506, 0.3204], ["O", 0.5669, 0.3976, 0.1757], ["Al", 0.7917, 0.1653, 0.2771], ["O", 0.3801, 0.6104, 0.1058], ["O", 0.728, 0.9041, 0.0045], ["O", 0.6616, 0.8692, 0.7039], ["O", 0.322, 0.1568, 0.8018], ["O", 0.163, 0.5596, 0.736], ["O", 0.1966, 0.6631, 0.2739], ["O", 0.9779, 0.7297, 0.4034], ["O", 0.6758, 0.6719, 0.5371], ["O", 0.0947, 0.7734, 0.1062], ["Al", 0.7172, 0.4019, 0.4706], ["O", 0.9423, 0.4784, 0.2941], ["O", 0.6703, 0.0826, 0.2084], ["Al", 0.9223, 0.5492, 0.0021], ["Zr", 0.0002, 0.9286, 0.6463], ["Al", 0.6226, 0.6753, 0.3853], ["O", 0.3735, 0.4958, 0.3288], ["O", 0.098, 0.5224, 0.4983], ["O", 0.2187, 0.7131, 0.9256], ["O", 0.6458, 0.5997, 0.768], ["O", 0.8377, 0.6154, 0.1421], ["O", 0.5457, 0.3263, 0.7725], ["Al", 0.049, 0.6712, 0.5356], ["Zr", 0.7181, 0.0244, 0.5838], ["Al", 0.5771, 0.2375, 0.6468], ["Zr", 0.5006, 0.9262, 0.7753], ["O", 0.1749, 0.3045, 0.268], ["O", 0.8858, 0.0765, 0.6466], ["O", 0.834, 0.876, 0.5494], ["O", 0.0136, 0.2579, 0.4547], ["O", 0.031, 0.2263, 0.0485], ["O", 0.5636, 0.8847, 0.1709], ["O", 0.586, 0.3986, 0.5599], ["O", 0.4368, 0.0966, 0.1525], ["O", 0.3502, 0.5755, 0.5937], ["Al", 0.9887, 0.4187, 0.4322], ["Al", 0.4706, 0.5209, 0.2024], ["Al", 0.2184, 0.4655, 0.6096], ["Zr", 0.2635, 0.2143, 0.6313], ["O", 0.5324, 0.0134, 0.428], ["O", 0.1305, 0.8568, 0.7644], ["O", 0.131, 0.0765, 0.679], ["O", 0.9408, 0.087, 0.2551], ["O", 0.9707, 0.9778, 0.0119], ["O", 0.4662, 0.9683, 0.9476], ["Al", 0.5391, 0.6374, 0.8827], ["Al", 0.6195, 0.9609, 0.3078], ["O", 0.7657, 0.0407, 0.3985], ["O", 0.3306, 0.3791, 0.7091], ["Al", 0.307, 0.352, 0.3503], ["Zr", 0.9108, 0.2594, 0.6333], ["Zr", 0.861, 0.2868, 0.9671], ["Zr", 0.1522, 0.3655, 0.0883], ["O", 0.7643, 0.1216, 0.9444], ["O", 0.7917, 0.4476, 0.0151], ["O", 0.9278, 0.6859, 0.9252], ["O", 0.8476, 0.2938, 0.7876]]}, "structure_after_r2scan": {"lattice_angstrom": [[10.795, -0.293, -0.097], [-0.293, 10.991, 0.151], [-0.097, 0.151, 11.316]], "sites_fractional": [["O", 0.0336, 0.9816, 0.4606], ["Al", 0.2322, 0.0143, 0.7902], ["O", 0.8948, 0.8329, 0.2087], ["O", 0.568, 0.6424, 0.2191], ["Al", 0.4264, 0.126, 0.4294], ["O", 0.467, 0.7352, 0.397], ["Al", 0.1234, 0.4188, 0.8192], ["O", 0.1984, 0.9906, 0.9406], ["O", 0.2565, 0.3528, 0.4962], ["Zr", 0.515, 0.4986, 0.6748], ["O", 0.1975, 0.7428, 0.5582], ["Zr", 0.7572, 0.7214, 0.6633], ["O", 0.8704, 0.4212, 0.5364], ["Zr", 0.4163, 0.3152, 0.8805], ["O", 0.1606, 0.0518, 0.1946], ["O", 0.2297, 0.3561, 0.9224], ["O", 0.4458, 0.1911, 0.5687], ["Zr", 0.2958, 0.9844, 0.0897], ["Al", 0.0192, 0.0808, 0.1205], ["O", 0.0929, 0.549, 0.098], ["O", 0.752, 0.3021, 0.3499], ["Al", 0.4692, 0.2593, 0.1624], ["Al", 0.8328, 0.9871, 0.9235], ["O", 0.702, 0.5264, 0.3634], ["Zr", 0.8867, 0.9, 0.3717], ["O", 0.8989, 0.9114, 0.8071], ["O", 0.2624, 0.1101, 0.4513], ["O", 0.4565, 0.4994, 0.8678], ["Al", 0.2216, 0.6835, 0.0814], ["Zr", 0.7607, 0.4359, 0.2066], ["O", 0.5916, 0.0813, 0.7091], ["O", 0.7009, 0.8108, 0.3343], ["Zr", 0.7258, 0.7691, 0.1379], ["O", 0.9499, 0.7157, 0.6458], ["O", 0.5804, 0.7115, 0.0097], ["Zr", 0.2593, 0.7267, 0.745], ["O", 0.3398, 0.9249, 0.7147], ["Zr", 0.0444, 0.8277, 0.9292], ["O", 0.7249, 0.2179, 0.5721], ["Zr", 0.1046, 0.1351, 0.3633], ["O", 0.35, 0.364, 0.1237], ["Al", 0.4703, 0.7413, 0.1254], ["Zr", 0.0079, 0.6706, 0.2395], ["O", 0.3287, 0.8154, 0.1256], ["O", 0.8115, 0.2663, 0.1494], ["O", 0.0097, 0.4334, 0.9264], ["O", 0.4439, 0.7362, 0.7959], ["Zr", 0.3103, 0.6562, 0.423], ["Zr", 0.5997, 0.0555, 0.0478], ["O", 0.1046, 0.3353, 0.6841], ["O", 0.5259, 0.2317, 0.0083], ["O", 0.4293, 0.2485, 0.3234], ["O", 0.5726, 0.3984, 0.1778], ["Al", 0.7897, 0.1666, 0.2797], ["O", 0.3649, 0.6053, 0.0979], ["O", 0.7232, 0.905, 0.0097], ["O", 0.6537, 0.8669, 0.6944], ["O", 0.3302, 0.1569, 0.796], ["O", 0.1769, 0.5516, 0.7387], ["O", 0.1895, 0.673, 0.287], ["O", 0.9723, 0.7295, 0.4062], ["O", 0.6466, 0.6476, 0.5448], ["O", 0.091, 0.7793, 0.1008], ["Al", 0.7202, 0.3996, 0.4659], ["O", 0.9512, 0.4826, 0.2935], ["O", 0.6604, 0.0831, 0.2153], ["Al", 0.9316, 0.554, 0.0004], ["Zr", 0.9962, 0.9317, 0.6445], ["Al", 0.6154, 0.6639, 0.3829], ["O", 0.3727, 0.5001, 0.3275], ["O", 0.1037, 0.5252, 0.5025], ["O", 0.2075, 0.7168, 0.92], ["O", 0.6512, 0.6093, 0.7759], ["O", 0.8396, 0.618, 0.1378], ["O", 0.5632, 0.3292, 0.7685], ["Al", 0.0479, 0.672, 0.5353], ["Zr", 0.7098, 0.0229, 0.5769], ["Al", 0.5835, 0.2399, 0.6462], ["Zr", 0.5052, 0.9279, 0.7832], ["O", 0.1708, 0.3028, 0.2688], ["O", 0.8836, 0.0761, 0.6392], ["O", 0.8238, 0.8731, 0.5483], ["O", 0.0129, 0.2576, 0.456], ["O", 0.0325, 0.2301, 0.0554], ["O", 0.5598, 0.881, 0.1716], ["O", 0.5893, 0.3955, 0.5567], ["O", 0.4266, 0.0953, 0.1536], ["O", 0.3619, 0.5733, 0.5866], ["Al", 0.9939, 0.4193, 0.4301], ["Al", 0.4523, 0.505, 0.1882], ["Al", 0.2251, 0.4631, 0.6106], ["Zr", 0.2687, 0.2133, 0.6256], ["O", 0.5284, 0.0084, 0.429], ["O", 0.1265, 0.8608, 0.7623], ["O", 0.1328, 0.0769, 0.6774], ["O", 0.9367, 0.088, 0.2566], ["O", 0.9662, 0.9839, 0.0123], ["O", 0.4647, 0.97, 0.95], ["Al", 0.538, 0.638, 0.8834], ["Al", 0.6109, 0.9526, 0.3109], ["O", 0.7641, 0.0391, 0.3983], ["O", 0.3433, 0.3765, 0.7015], ["Al", 0.3098, 0.3512, 0.351], ["Zr", 0.915, 0.2601, 0.6336], ["Zr", 0.8635, 0.2889, 0.9706], ["Zr", 0.1603, 0.3741, 0.0894], ["O", 0.7575, 0.1231, 0.9472], ["O", 0.7991, 0.4474, 0.0134], ["O", 0.926, 0.6873, 0.9182], ["O", 0.8712, 0.2829, 0.7929]]}, "run_times": ["r²SCAN and HSE06 on the channel in our DFT code, 2 runs (3 to 12 atoms): 22 to 28 s each on 16 vCPUs (AMD EPYC, Intel Xeon).", "melt, quench and vibrations of the glass with PET-MAD, 6 runs (110 atoms): 1,083 to 4,447 s each on 4 vCPUs (AMD EPYC, Intel Xeon).", "r²SCAN relaxation of the glass in our DFT code, 6 runs (110 atoms): 102 to 348 s each on 16 vCPUs (AMD EPYC, Intel Xeon).", "levels of the glass in our DFT code, once with HSE06 and twice with dielectric-dependent PBE0, 6 runs (110 atoms): 188 to 1,112 s each on 16 vCPUs (AMD EPYC, Intel Xeon).", "melt and quench of the film with PET-MAD, 16 runs (133 atoms): 1,001 to 3,455 s each on 4 vCPUs (AMD EPYC, Intel Xeon).", "relaxation of the sheet on the film with PET-MAD and D3, 16 runs (169 atoms): 273 to 948 s each on 4 vCPUs (AMD EPYC, Intel Xeon).", "r²SCAN+rVV10 relaxation of the stack in our DFT code, 16 runs (169 atoms): 58 to 124 s each on 16 vCPUs (AMD EPYC)."]}